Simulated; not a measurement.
{"formula": "MgTi2Ni2", "space_group": "P4/mbm", "property": "plasma frequency and Fermi velocity", "method": {"name": "r²SCAN", "program": "The DFT code and BoltzTraP2 26.3.1", "known_error": "In our tests on 28 metals, its plasma frequencies missed the measured ones by 13% in the median and were mostly too high, most of all in the magnets Fe and FeSn, at 1.7 and 2.6 times the measured."}, "notes": ["BoltzTraP2 interpolated the bands from 150 irreducible k-points. The sums over the Fermi surface are at 300 K, without spin–orbit coupling. The plasma frequency is Drude's, unscreened. All electrons are taken to have one mean free path λ, which isn't calculated. Correlations that make electrons heavier are left out."], "structure": {"cell": {"a": 7.042, "c": 2.94}, "sites": [["Mg", "2a", 0, 0, 0], ["Ti", "4h", 0.1625, 0.6625, 0.5], ["Ni", "4g", 0.3719, 0.8719, 0]], "relaxed_in": "r²SCAN", "starting_structure": "a calculated one from the Alexandria database"}, "values": {"plasma_frequency_eV": 3.0, "rms_fermi_velocity_1e5_m_per_s": 2.88, "resistivity_times_mean_free_path_1e-16_ohm_m2": 17.0, "lowest_plasma_frequency_eV": 2.43, "highest_plasma_frequency_eV": 3.9, "resistivity_times_mean_free_path_along_best_axis_1e-16_ohm_m2": 10.5, "resistivity_times_mean_free_path_along_worst_axis_1e-16_ohm_m2": 24.5}, "ground_state": {"method": "r²SCAN", "program": "dft", "energy_above_hull_meV_per_atom": 21, "magnetic_order": "none"}, "notes_on_the_results": {"notes": ["The plasma frequency is 2.43 eV in the ab plane and 3.90 along c, with a root mean square of 3.00. On their own k-mesh, these sums have 0.60 states per eV and atom at the Fermi level.", "The resistivity times λ is 24.5 × 10⁻¹⁶ Ω m² in the ab plane and 10.5 along c, with a harmonic mean of 17.0."]}, "run_times": {"this_property": ["r²SCAN single point with band energies (10 atoms, 288 k-points, bands at 66 k-points): 25 s on 4 vCPUs (AMD EPYC).", "r²SCAN single point with band energies, 2 runs (10 atoms, 288 k-points): 9 s (bands at 150 k-points) and 10 s (bands at 320 k-points) on 16 vCPUs (AMD EPYC).", "BoltzTraP2, band interpolation and Boltzmann transport, 2 runs (10 atoms, 8 bands): 3 s (66 irreducible k-points) and 3 s (150 irreducible k-points) on 4 vCPUs (AMD EPYC).", "Together these used 7.1 vCPU-minutes."]}}